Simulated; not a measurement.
{"formula": "Ra3TiTa2O9", "space_group": "P-1", "property": "magnetic ground state among collinear orders", "method": {"name": "r²SCAN+U (U = 1.4 eV on Ti)", "program": "dft", "known_error": "On oxides and halides with a U in our tests, it told rightly whether a magnet has a net moment or is an antiferromagnet in 158 of 184, missed measured ordered moments by 0.3 μB on average, and gave an order to 10 of 11 that really have none."}, "notes": ["The moments are spins alone, and a site's is that within a sphere whose radius is about 0.4 of its atom's shortest bond.", "The values with spin–orbit coupling rest on a further run, with no atom moved and the spins started along c. All the others leave it out.", "Nearly all the compounds of Ra from which the hull is built are copies of like elements' compounds, so a missing competing phase is likelier than usual.", "A U can give moments to a compound with one d electron that really has none, as it does the metal SrVO₃, and VO₂, whose ions really pair.", "With a U, an order of the d orbitals can distort a crystal far more than it really does."], "caution": "Some of these results are doubtful; see the notes after them.", "values": {"magnetic_order": "antiferromagnetic", "kind_of_order_is_decided_in_this_method": true, "net_moment_μB_per_formula_unit": 0.0, "site_moments_μB": {"Ti": [1.2, -1.2]}, "with_spin_orbit": {"sizes_of_spin_moments_μB": {"Ti": 1.2}}, "without_it_on_the_same_k_points": {"sizes_of_spin_moments_μB": {"Ti": 1.2}}, "list_of_orders": [{"order": "the ground state's order (spins opposed in all of the Ti–Ti pairs at 5.87 Å, half at 5.90 Å and none at 7.22 Å)", "energy_meV_per_magnetic_atom": -35}, {"order": "spins opposed in none of the Ti–Ti pairs at 5.87 Å, all at 5.90 Å and none at 7.22 Å", "energy_meV_per_magnetic_atom": -33}, {"order": "spins opposed in all of the Ti–Ti pairs at 5.87 Å, half at 5.90 Å and all at 7.22 Å", "energy_meV_per_magnetic_atom": -33}, {"order": "spins opposed in none of the Ti–Ti pairs at 5.87 Å, all at 5.90 Å and all at 7.22 Å", "energy_meV_per_magnetic_atom": -31}, {"order": "parallel spins", "energy_meV_per_magnetic_atom": 0}]}, "structure": {"cell": {"a": 5.87, "b": 5.878, "c": 7.217, "alpha": 90.2, "beta": 90.25, "gamma": 119.73}, "sites": [["Ra", "1a", 0, 0, 0], ["Ra", "2i", 0.3351, 0.6708, 0.3361], ["Ti", "1b", 0, 0, 0.5], ["Ta", "2i", 0.3327, 0.6655, 0.827], ["O", "1c", 0, 0.5, 0], ["O", "1d", 0.5, 0, 0], ["O", "1e", 0.5, 0.5, 0], ["O", "2i", 0.1724, 0.3461, 0.6782], ["O", "2i", 0.1724, 0.825, 0.6774], ["O", "2i", 0.3505, 0.176, 0.3214]], "relaxed_in": "r²SCAN+U (U = 1.4 eV on Ti)", "starting_structure": "a guess, made by putting other elements into another crystal's structure, with its cell estimated from like compounds, by learned potentials and a fit to DFT's volumes"}, "ground_state": {"method": "r²SCAN+U", "program": "dft", "energy_above_hull_meV_per_atom": 0}, "notes_on_the_results": {"notes": ["By their coarse meshes of k-points, the list's energies can be several meV off.", "The crystal's structure is within 0.1 Å of space group P-3m1.", "The crystal's relaxation began in space group P-3m1 with 15 atoms in the primitive cell, and didn't keep that symmetry.", "Spins are opposed in half of the Ti–Ti pairs at 5.87 Å and in all at 5.90 Å. The spins form alternating (100) layers, 5.1 Å apart.", "This is the lowest state found from seven collinear starts. The list's distances and energies, per Ti, are from rougher runs with fewer k-points, on the structure relaxed from parallel spins. With the two compared states relaxed and with the full k-points, this state lies 39 meV per Ti below parallel spins. The list leaves out further states, from −9.3 up.", "The electrons with a U may settle in several states, and this is the lowest that a search found in this cell. The orbitals with a U have less symmetry than the starting structure, and the atoms were free to follow. A run that starts from free atoms' orbitals, with high parallel spins, ends instead in a metal. That lies 7 meV per atom above the lowest state that a search of the orbitals finds, with both on a starting guess that a learned potential had relaxed and DFT hadn't."]}}